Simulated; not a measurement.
{"formula": "SrPtAsO6", "space_group": "P312", "property": "plasma frequency and Fermi velocity", "method": {"name": "r²SCAN", "program": "The DFT code and BoltzTraP2 26.3.1", "known_error": "In our tests on 28 metals, its plasma frequencies missed the measured ones by 13% in the median and were mostly too high, most of all in the magnets Fe and FeSn, at 1.7 and 2.6 times the measured."}, "notes": ["BoltzTraP2 interpolated the bands from 549 irreducible k-points. The sums over the Fermi surface are at 300 K, without spin–orbit coupling. The plasma frequency is Drude's, unscreened. All electrons are taken to have one mean free path λ, which isn't calculated. Correlations that make electrons heavier are left out.", "These are the figures of the magnetic order that is given, and can change much with that order.", "The remaining notes are on the crystal's structure and ground state.", "Without a U, r²SCAN can turn an insulating oxide or halide with moments into a metal.", "r²SCAN can give a metal moments that are too large, or that the real one lacks, and can choose the wrong order."], "caution": "The crystal's structure or ground state is in some doubt; see the notes after the results.", "structure": {"cell": {"a": 5.062, "c": 5.417}, "sites": [["Sr", "1a", 0, 0, 0], ["Pt", "1d", "1/3", "2/3", 0.5], ["As", "1f", "2/3", "1/3", 0.5], ["O", "6l", 0.3835, 0.0199, 0.3067]], "relaxed_in": "r²SCAN", "starting_structure": "a calculated one from the Alexandria database"}, "values": {"plasma_frequency_eV": 0.58, "rms_fermi_velocity_1e5_m_per_s": 0.76, "resistivity_times_mean_free_path_1e-16_ohm_m2": 117, "lowest_plasma_frequency_eV": 0.41, "highest_plasma_frequency_eV": 0.64, "resistivity_times_mean_free_path_along_best_axis_1e-16_ohm_m2": 98.2, "resistivity_times_mean_free_path_along_worst_axis_1e-16_ohm_m2": 192, "spin_polarisation_of_current_percent": -100}, "ground_state": {"method": "r²SCAN", "program": "dft", "energy_above_hull_meV_per_atom": 61, "magnetic_order": "ferromagnetic", "kind_of_order_is_decided_in_this_method": false}, "notes_on_the_results": {"notes": ["The plasma frequency is 0.64 eV in the ab plane and 0.41 along c, with a root mean square of 0.58.", "The resistivity times λ is 98.2 × 10⁻¹⁶ Ω m² in the ab plane and 192 along c, with a harmonic mean of 117.", "The mean plasma frequency is 0.01 eV for the majority spin and 0.58 eV for the minority spin, which add in squares. In these sums the two spins have 0.00 and 0.30 states per eV and atom. With one relaxation time, the current's spin polarisation is 100%, in favour of the minority spin.", "The remaining notes are on the crystal's structure and ground state.", "The magnetic order is undecided, since the lowest states are too close to rank with confidence.", "The Pt ions lie on a symmetry axis and, by a rough count from the net moment, may have their d level partly filled. Uniform strains that split it led to no clearly lower state, but no run started from a Jahn–Teller distortion that alternates from ion to ion. So r²SCAN could have missed a gap that needs such a distortion, or an order of the orbitals or charges."]}, "run_times": {"this_property": ["r²SCAN single point with band energies, 5 runs (9 atoms, 1,440 k-points, spin-polarised): from 26 s (bands at 88 k-points) to 48 s (bands at 549 k-points) on 16 vCPUs (AMD EPYC), summing to 3.0 min.", "BoltzTraP2, band interpolation and Boltzmann transport, 3 runs (9 atoms, 5 bands): from 2 s (88 irreducible k-points) to 5 s (549 irreducible k-points) on 4 vCPUs (AMD EPYC), summing to 10 s.", "Together these used 49 vCPU-minutes."]}}